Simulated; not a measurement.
{"fragment": "CH3CH2CHC", "formula": "C4H6", "face": "RuAl(110)", "about": "Part of a network of reactions for the thermal atomic layer deposition of RuAl on itself. The slab was cut from the crystal at rev-vdW-DF2's lattice (a = 2.993 Å), and is 6.3 Å thick, with its lowest 50% of atoms held and Al and Ru outermost. In rev-vdW-DF2 its surface energy is 42% above that of the lowest face that was tried, (100), at chemical potentials midway between those of the film's equilibria with its two neighbouring solids. In rev-vdW-DF2's tests of this slab with Cl, CO and an adatom, a finer k-mesh than the energies' moved an energy of adsorption by up to 0.007 eV (0.4%), a wider cell (where the site was the same) by 0.01 eV (0.6%), and more held layers by 0.05 eV (2.7%), where the percentages are of those energies' mean size. The clean slab has no moment in rev-vdW-DF2, but r²SCAN+rVV10 has a magnetic state that is 1 meV an atom lower, which isn't used.", "method": "Plane-wave PAW DFT. rev-vdW-DF2 made the structures and vibrations, from starts that learned potentials proposed, and r²SCAN+rVV10, optB88-vdW and RPBE are single points on those structures. optB88-vdW is close kin to rev-vdW-DF2, so their agreement shows little, and RPBE has no dispersion, so it binds large fragments too weakly. A star marks what is adsorbed. Each fragment is alone in its cell on a clean face, where a film that grows is crowded and rough. Energies are electronic, with no zero-point energy unless they say so. The slab is Al32Ru32, with its lowest 32 atoms held, in a cell of 1.01 nm² by 25 Å, with a dipole correction. Its k-mesh is 2×2 shifted for structures and 3×3 for energies, which are extrapolated from a Gaussian smearing of 0.2 eV. Each energy had a search for lower electronic states. rev-vdW-DF2's also tested for a magnet, and the other methods have spin only where it found one. Free molecules and solids were relaxed in rev-vdW-DF2 too, in cells and meshes of their own, and each method has one cutoff for them and the slab. Atoms count as bonded within 1.22 times the sum of their covalent radii plus 0.1 Å, and hollows of different stacking aren't told apart. Wavenumbers are with the slab held still, so by the reduced mass the stretch of a bond to one of its atoms is too low, by up to about half where that atom is much the lighter.", "search": "The learned potential PET-MAD relaxed 112 starts, which were made by docking it at random sites. It then tried 64 changes to the lowest. Another learned potential relaxed 144 more starts. DFT relaxed 5 of the proposed structures.", "known_errors": ["Against 9 binding energies of H, O and small molecules on Ru, Rh and Ir, derived from measurements, the mean absolute error was 0.33 eV (29% of the mean size) in rev-vdW-DF2, 0.49 (43%) in r²SCAN+rVV10, 0.33 (29%) in optB88-vdW and 0.29 (25%) in RPBE. In rev-vdW-DF2, all of them were too strong. RPBE's error is mostly that of NH₃ and two alkanes, which it binds too weakly or not at all. In rev-vdW-DF2, 7 differences between them of over 0.2 eV (0.61 on average) were 25% off, and 100% had the right sign. So rev-vdW-DF2 missed our pass mark (0.2 eV and 25%, with differences under 50% off and 85% right in sign). Trends between faces are barely tested. No measured case had a halogen, a precursor or a large ligand, or was on Mo or a compound.", "A random 75 early fragments were searched again, about three times as hard and from another seed. In rev-vdW-DF2 that found a state over 0.1 eV lower (3% of a mean formation energy) in 6 of them, by at most 0.8 eV. The larger ones among them had had about 50 to 65 starts on PET-MAD, where later ones have 112."], "formation_energy_eV": {"reaction": "4 CH4(g) → CH3CH2CHC* + 5 H2(g)", "rev-vdW-DF2": 2.72, "r²SCAN+rVV10": 3.01, "optB88-vdW": 2.77, "RPBE": 3.92, "range": "1.20 eV, 39% of their mean size (0.29 eV without RPBE)", "signs": "agree"}, "in_rev-vdW-DF2": {"bonded": "C to 2 Al and 2 Ru; C to 1 Ru", "bonds_to_the_slab_Å": {"C1–Ru(s)": [1.9, 2.01], "C1–Al(s)": [2.52, 2.54], "C2–Ru(s)": [2.31]}, "own_bonds_Å": {"C1–C2": 1.4, "C2–C4": 1.51, "C4–C7": 1.53}, "bader_charge_e": -0.69, "bader_charges_e": {"C1": -0.71, "C2": -0.08, "C4": 0.07, "C7": 0.03}, "work_function_eV": {"clean": 4.91, "with_it": 4.51}, "d_band_centre_of_the_bonded_atoms_when_clean_eV": -0.83, "largest_move_of_a_slab_atom_Å": 0.12, "wavenumbers_cm-1": "47 66 100 167 208 243 312 356 463 571 745 769 871 1008 1039 1069 1211 1232 1292 1356 1379 1407 1432 1443 2885 2917 2921 2981 2984 3012", "poses_and_their_eV_above_it_on_the_structures_mesh": [["C to 2 Al and 2 Ru; C to 1 Ru", 0.0], ["C to 1 Al and 2 Ru; C to 1 Ru", 0.04], ["C to 1 Al and 2 Ru; C to 1 Ru", 0.12], ["C to 1 Al and 2 Ru; C to 1 Al", 0.15]], "structure_Å": "C1 0.00 0.00 1.29; C2 -0.61 -0.78 2.28; H3 -1.54 -0.38 2.72; C4 0.13 -1.72 3.21; H5 0.45 -1.14 4.09; H6 1.06 -2.08 2.71; C7 -0.72 -2.90 3.66; H8 -1.63 -2.56 4.17; H9 -0.16 -3.54 4.36; H10 -1.03 -3.52 2.80; Al(s) -1.80 1.20 -0.03; Al(s) 1.73 -1.29 -0.02; Ru(s) 0.84 1.20 0.09; Ru(s) -0.92 -1.29 0.05"}, "run_times": ["a search for a fragment's poses with the learned potential PET-MAD (74 atoms): 506 s on 16 vCPUs (AMD EPYC).", "relaxations with a learned potential, and not DFT (74 atoms): 18 s on one shared H100.", "rev-vdW-DF2 relaxation of a slab, 6 runs (64 to 74 atoms): 22 to 292 s each on 16 vCPUs (AMD EPYC, Intel Xeon).", "rev-vdW-DF2 single point on a slab, with a search for lower electronic states, 4 runs (64 to 74 atoms): 15 to 615 s each on 16 vCPUs (AMD EPYC, Intel Xeon).", "r²SCAN+rVV10 single point on a slab, with a search for lower electronic states, 2 runs (64 to 74 atoms): 202 to 253 s each on 16 vCPUs (Intel Xeon).", "optB88-vdW single point on a slab, with a search for lower electronic states, 2 runs (64 to 74 atoms): 29 to 38 s each on 16 vCPUs (AMD EPYC).", "RPBE single point on a slab, with a search for lower electronic states, 2 runs (64 to 74 atoms): 24 to 78 s each on 16 vCPUs (AMD EPYC, Intel Xeon).", "rev-vdW-DF2 force constants of an adsorbate by finite differences in the DFT code, 2 runs (74 atoms): 602 to 1,410 s each on 16 vCPUs (Intel Xeon)."]}